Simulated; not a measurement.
{"material": "β-Al₀.₅In₀.₅GaO₃/β-Ga₂O₃ on β-Al₀.₅In₀.₅GaO₃(001)", "family": "junctions of β-Ga₂O₃'s alloys", "design": {"substrate": "beta-Al0.5In0.5GaO3", "face": "001", "first": "beta-Al0.5In0.5GaO3", "second": "beta-Ga2O3"}, "junction": "β-Al₀.₅In₀.₅GaO₃/β-Ga₂O₃ on β-Al₀.₅In₀.₅GaO₃(001)", "structure": "β-gallia", "substrate": "β-Al₀.₅In₀.₅GaO₃", "face": "(001)", "method": {"program": "dft", "version": "0.2.0 for most permittivities and relaxations of superlattices", "settings": "PAW at 520 eV. Each layer is relaxed in r²SCAN as a strained bulk crystal. Its band edges are those of a dielectric-dependent hybrid, which is PBE0 with its share of exact exchange set once to the inverse of the layer's electronic permittivity in r²SCAN. r²SCAN adds the shifts from a finer k-mesh and from spin–orbit coupling. The potentials at the atoms of an r²SCAN superlattice line up the two layers, whose middles are held while the interfaces relax, and the barriers are the mean of its two interfaces'."}, "check_against_measurements": {"summary": "The barrier for electrons was compared with 10 measured junctions of β-(Al,Ga)₂O₃ on β-Ga₂O₃ (Bhuiyan et al., 2020, 2021 and 2023; Wakabayashi et al., 2018), each a valence offset from photoemission plus measured gaps, with up to 52% Al, which was rounded to eighths. Its mean error was 0.07 eV in a value and 0.12 eV in a change between two junctions, but nine of the ten come from one laboratory and are uncertain by 0.15 to 0.2 eV, and four are on (100), which isn't offered here since its calculated value depends by up to 0.2 eV on where the alloy's cell is cut. The barrier for holes, on which the type of alignment rests, failed its check, and the face's effect, alloys with In or more Al, other substrates and the gaps are unchecked.", "properties": {"barrier for electrons": {"bar": "met", "least_change_taken_as_resolved": "0.2 eV"}}, "failed": {"barrier for holes": "an error in a change of 0.133 eV, against a bar of 0.06 and 0.125 for predicting no change"}}, "warnings": "An alloy is one small ordered cell, the interfaces are undoped, and the atoms don't vibrate. Whether a layer could be grown, or would relax its strain, separate or take another structure, is untested.", "definitions": "The barrier for electrons is the second layer's conduction edge less the first's, and that for holes is the first's valence edge less the second's. Of the four methods, the last is the result, and the only one that the check against measurements speaks of. The substrate only sets the lattice in the plane. Strain is positive under tension, against a lattice that in an alloy is interpolated linearly between calculated ones.", "barriers_from_the_first_layer_into_the_second_eV": {"r²SCAN": {"electrons": -0.101, "holes": 0.195}, "HSE06": {"electrons": -0.043, "holes": 0.207}, "dielectric-dependent hybrid": {"electrons": -0.088, "holes": 0.123}, "that hybrid with spin–orbit coupling": {"electrons": -0.088, "holes": 0.122}}, "calculated_alignment": "between straddling and staggered, as one barrier is under 0.1 eV", "layers": [{"material": "β-Al₀.₅In₀.₅GaO₃", "is_an_ordered_model_of_an_alloy": true, "strains_along_the_cell_vectors_in_the_plane_percent": [0.0, 0.0], "principal_strains_in_the_plane_percent": [0.0, 0.0], "strain_along_the_growth_percent": 0.39, "mean_bonds_A": {"In–O": 2.145, "Al–O": 1.975, "Ga–O in tetrahedra": 1.851}, "electronic_permittivity_r2scan": 3.63, "share_of_exact_exchange": 0.275, "orbitals_of_the_edges_r2scan": {"valence": {"O 2p": 0.985, "Ga 3d": 0.009}, "conduction": {"O 2s": 0.278, "O 2p": 0.084, "In 5s": 0.233, "In 5p": 0.011, "Al 3s": 0.076, "Ga 4s": 0.31, "Ga 4p": 0.006}}, "gap_eV": {"r²SCAN": 2.627, "HSE06": 3.698, "dielectric-dependent hybrid": 4.662, "that hybrid with spin–orbit coupling": 4.664}, "structure_before_relaxing_A": {"symbols": ["O", "O", "O", "O", "O", "O", "O", "O", "O", "O", "O", "O", "In", "Al", "In", "Al", "Ga", "Ga", "Ga", "Ga"], "cell": [[12.506, 0.0, 0.0], [0.0, 3.1, 0.0], [-1.309509, 0.0, 5.718992]], "positions": [[1.919444, 0.0, 0.629089], [8.172444, 1.55, 0.629089], [5.866432, 0.0, 1.469781], [12.119432, 1.55, 1.469781], [9.770207, 0.0, 2.4992], [3.517207, 1.55, 2.4992], [1.426284, 0.0, 3.219793], [7.679284, 1.55, 3.219793], [5.330059, 0.0, 4.249211], [-0.922941, 1.55, 4.249211], [9.277047, 0.0, 5.089903], [3.024047, 1.55, 5.089903], [7.842774, 0.0, 1.795764], [1.589774, 1.55, 1.795764], [3.353717, 0.0, 3.923229], [9.606717, 1.55, 3.923229], [11.112011, 0.0, 1.172393], [4.859011, 1.55, 1.172393], [0.08448, 0.0, 4.546599], [6.33748, 1.55, 4.546599]]}, "structure_after_relaxing_A": {"symbols": ["O", "O", "O", "O", "O", "O", "O", "O", "O", "O", "O", "O", "In", "Al", "In", "Al", "Ga", "Ga", "Ga", "Ga"], "cell": [[12.506, 0.0, 0.0], [0.0, 3.1, 0.0], [-1.31635, 0.0, 5.741047]], "positions": [[1.743002, -0.0, 0.614191], [8.268467, 1.55, 0.57353], [5.735673, -0.0, 1.474357], [12.134941, 1.55, 1.457452], [9.924796, 0.0, 2.63028], [3.334997, 1.55, 2.313171], [1.264854, -0.0, 3.110767], [7.854653, 1.55, 3.427876], [5.453976, 0.0, 4.26669], [-0.945291, 1.55, 4.283596], [9.446648, 0.0, 5.126857], [2.921182, 1.55, 5.167517], [7.864713, -0.0, 1.898468], [1.452796, 1.55, 1.71439], [3.324937, 0.0, 3.842579], [9.736854, 1.55, 4.026658], [11.163869, 0.0, 1.202485], [4.776289, 1.55, 1.145499], [0.02578, -0.0, 4.538562], [6.413361, 1.55, 4.595549]]}}, {"material": "β-Ga₂O₃", "is_an_ordered_model_of_an_alloy": false, "strains_along_the_cell_vectors_in_the_plane_percent": [2.06, 2.01], "principal_strains_in_the_plane_percent": [2.01, 2.06], "strain_along_the_growth_percent": -1.17, "mean_bonds_A": {"Ga–O": 2.018, "Ga–O in tetrahedra": 1.856}, "electronic_permittivity_r2scan": 3.82, "share_of_exact_exchange": 0.262, "orbitals_of_the_edges_r2scan": {"valence": {"O 2p": 0.986, "Ga 3d": 0.011}, "conduction": {"O 2s": 0.311, "O 2p": 0.01, "Ga 4s": 0.671, "Ga 4p": 0.007}}, "gap_eV": {"r²SCAN": 2.72, "HSE06": 3.863, "dielectric-dependent hybrid": 4.697, "that hybrid with spin–orbit coupling": 4.697}, "structure_before_relaxing_A": {"symbols": ["O", "O", "O", "O", "O", "O", "O", "O", "O", "O", "O", "O", "Ga", "Ga", "Ga", "Ga", "Ga", "Ga", "Ga", "Ga"], "cell": [[12.506, 0.0, 0.0], [0.0, 3.1, 0.0], [-1.369991, 0.0, 5.573405]], "positions": [[1.912791, 0.0, 0.613075], [8.165791, 1.55, 0.613075], [5.850888, 0.0, 1.432365], [12.103888, 1.55, 1.432365], [9.743776, 0.0, 2.435578], [3.490776, 1.55, 2.435578], [1.392233, 0.0, 3.137827], [7.645233, 1.55, 3.137827], [5.285121, 0.0, 4.14104], [-0.967879, 1.55, 4.14104], [9.223218, 0.0, 4.96033], [2.970218, 1.55, 4.96033], [7.823783, 0.0, 1.750049], [1.570783, 1.55, 1.750049], [3.312226, 0.0, 3.823356], [9.565226, 1.55, 3.823356], [11.099612, 0.0, 1.142548], [4.846612, 1.55, 1.142548], [0.036397, 0.0, 4.430857], [6.289397, 1.55, 4.430857]]}, "structure_after_relaxing_A": {"symbols": ["O", "O", "O", "O", "O", "O", "O", "O", "O", "O", "O", "O", "Ga", "Ga", "Ga", "Ga", "Ga", "Ga", "Ga", "Ga"], "cell": [[12.506, 0.0, 0.0], [0.0, 3.1, 0.0], [-1.404498, 0.0, 5.574913]], "positions": [[1.849787, -0.0, 0.603021], [8.102787, 1.55, 0.603021], [5.852604, -0.0, 1.444525], [12.105604, 1.55, 1.444525], [9.714644, -0.0, 2.416111], [3.461644, 1.55, 2.416111], [1.386858, -0.0, 3.158802], [7.639858, 1.55, 3.158802], [5.248898, -0.0, 4.130388], [-1.004102, 1.55, 4.130388], [9.251715, -0.0, 4.971892], [2.998715, 1.55, 4.971892], [7.796707, -0.0, 1.745957], [1.543707, 1.55, 1.745957], [3.304795, -0.0, 3.828956], [9.557795, 1.55, 3.828956], [11.123283, -0.0, 1.173093], [4.870283, 1.55, 1.173093], [-0.021781, -0.0, 4.40182], [6.231219, 1.55, 4.40182]]}}], "superlattice": {"thicknesses_A": {"β-Al₀.₅In₀.₅GaO₃": 14.4, "β-Ga₂O₃": 13.9}, "atoms_held": [1, 4, 7, 10, 13, 16, 19, 21, 23, 25, 26, 28, 31, 34, 37, 39, 41, 44, 46, 48, 51, 53, 54, 56, 58, 60, 63, 66, 69, 72, 75, 78, 80, 82, 85, 88, 91, 93, 95, 98], "structure_before_relaxing_A": {"symbols": ["O", "O", "O", "O", "O", "O", "O", "O", "O", "O", "O", "O", "O", "O", "O", "O", "O", "O", "O", "O", "O", "O", "O", "O", "O", "O", "O", "O", "O", "O", "In", "In", "In", "Al", "Al", "Al", "In", "In", "Al", "Al", "Ga", "Ga", "Ga", "Ga", "Ga", "Ga", "Ga", "Ga", "Ga", "Ga", "O", "O", "O", "O", "O", "O", "O", "O", "O", "O", "O", "O", "O", "O", "O", "O", "O", "O", "O", "O", "O", "O", "O", "O", "O", "O", "O", "O", "O", "O", "Ga", "Ga", "Ga", "Ga", "Ga", "Ga", "Ga", "Ga", "Ga", "Ga", "Ga", "Ga", "Ga", "Ga", "Ga", "Ga", "Ga", "Ga", "Ga", "Ga"], "cell": [[12.506, 0.0, 0.0], [0.0, 3.1, 0.0], [5.70388, 0.0, 28.2899]], "positions": [[1.743002, 0.0, 0.614191], [12.932652, 0.0, 6.355238], [11.616302, 0.0, 12.096285], [8.268467, 1.55, 0.57353], [6.952117, 1.55, 6.314577], [5.635767, 1.55, 12.055624], [5.735673, 0.0, 1.474357], [4.419323, 0.0, 7.215404], [3.102973, 0.0, 12.956451], [12.134941, 1.55, 1.457452], [10.818591, 1.55, 7.198499], [9.502241, 1.55, 12.939546], [9.924796, 0.0, 2.63028], [8.608446, 0.0, 8.371327], [7.292096, 0.0, 14.112374], [3.334997, 1.55, 2.313171], [2.018647, 1.55, 8.054218], [13.208297, 1.55, 13.795265], [1.264854, 0.0, 3.110767], [12.454504, 0.0, 8.851814], [7.854653, 1.55, 3.427876], [6.538303, 1.55, 9.168923], [5.453976, 0.0, 4.26669], [4.137626, 0.0, 10.007737], [11.560709, 1.55, 4.283596], [10.244359, 1.55, 10.024643], [9.446648, 0.0, 5.126857], [8.130298, 0.0, 10.867904], [2.921182, 1.55, 5.167517], [14.110832, 1.55, 10.908564], [7.864713, 0.0, 1.898468], [6.548363, 0.0, 7.639515], [5.232013, 0.0, 13.380562], [1.452796, 1.55, 1.71439], [12.642446, 1.55, 7.455437], [11.326096, 1.55, 13.196484], [3.324937, 0.0, 3.842579], [2.008587, 0.0, 9.583626], [9.736854, 1.55, 4.026658], [8.420504, 1.55, 9.767705], [11.163869, 0.0, 1.202485], [9.847519, 0.0, 6.943532], [8.531169, 0.0, 12.684579], [4.776289, 1.55, 1.145499], [3.459939, 1.55, 6.886546], [14.649589, 1.55, 12.627593], [12.53178, 0.0, 4.538562], [11.21543, 0.0, 10.279609], [6.413361, 1.55, 4.595549], [5.097011, 1.55, 10.336596], [10.362663, 0.0, 17.743095], [8.958165, 0.0, 23.318008], [4.109663, 1.55, 17.743095], [15.211165, 1.55, 23.318008], [14.36548, 0.0, 18.584599], [12.960982, 0.0, 24.159512], [8.11248, 1.55, 18.584599], [6.707982, 1.55, 24.159512], [5.72152, 0.0, 19.556185], [16.823022, 0.0, 25.131098], [11.97452, 1.55, 19.556185], [10.570022, 1.55, 25.131098], [11.304232, 0.0, 14.723963], [9.899734, 0.0, 20.298876], [8.495236, 0.0, 25.873789], [5.051232, 1.55, 14.723963], [16.152734, 1.55, 20.298876], [14.748236, 1.55, 25.873789], [15.166272, 0.0, 15.695549], [13.761774, 0.0, 21.270462], [12.357276, 0.0, 26.845375], [8.913272, 1.55, 15.695549], [7.508774, 1.55, 21.270462], [6.104276, 1.55, 26.845375], [6.663089, 0.0, 16.537053], [5.258591, 0.0, 22.111966], [16.360093, 0.0, 27.686879], [12.916089, 1.55, 16.537053], [11.511591, 1.55, 22.111966], [10.107093, 1.55, 27.686879], [16.309583, 0.0, 18.886031], [14.905085, 0.0, 24.460944], [10.056583, 1.55, 18.886031], [8.652085, 1.55, 24.460944], [13.222169, 0.0, 15.394117], [11.817671, 0.0, 20.96903], [10.413173, 0.0, 26.543943], [6.969169, 1.55, 15.394117], [5.564671, 1.55, 20.96903], [16.666173, 1.55, 26.543943], [7.130159, 0.0, 18.313167], [5.725661, 0.0, 23.88808], [13.383159, 1.55, 18.313167], [11.978661, 1.55, 23.88808], [9.895593, 0.0, 15.966981], [8.491095, 0.0, 21.541894], [7.086597, 0.0, 27.116807], [3.642593, 1.55, 15.966981], [14.744095, 1.55, 21.541894], [13.339597, 1.55, 27.116807]]}, "structure_after_relaxing_A": {"symbols": ["O", "O", "O", "O", "O", "O", "O", "O", "O", "O", "O", "O", "O", "O", "O", "O", "O", "O", "O", "O", "O", "O", "O", "O", "O", "O", "O", "O", "O", "O", "In", "In", "In", "Al", "Al", "Al", "In", "In", "Al", "Al", "Ga", "Ga", "Ga", "Ga", "Ga", "Ga", "Ga", "Ga", "Ga", "Ga", "O", "O", "O", "O", "O", "O", "O", "O", "O", "O", "O", "O", "O", "O", "O", "O", "O", "O", "O", "O", "O", "O", "O", "O", "O", "O", "O", "O", "O", "O", "Ga", "Ga", "Ga", "Ga", "Ga", "Ga", "Ga", "Ga", "Ga", "Ga", "Ga", "Ga", "Ga", "Ga", "Ga", "Ga", "Ga", "Ga", "Ga", "Ga"], "cell": [[12.506, 0.0, 0.0], [0.0, 3.1, 0.0], [5.70388, 0.0, 28.2899]], "positions": [[1.775049, -0.0, 0.663921], [12.932652, 0.0, 6.355238], [11.654677, 0.0, 12.112724], [8.202967, 1.55, 0.510881], [6.952117, 1.55, 6.314577], [5.638452, 1.55, 12.036812], [5.708553, -0.0, 1.498598], [4.419323, 0.0, 7.215404], [3.051343, 0.0, 12.879477], [12.15576, 1.55, 1.465548], [10.818591, 1.55, 7.198499], [9.547823, 1.55, 12.971131], [9.909394, -0.0, 2.628244], [8.608446, 0.0, 8.371327], [7.249494, 0.0, 14.021594], [3.346001, 1.55, 2.311563], [2.018647, 1.55, 8.054218], [13.215866, 1.55, 13.913736], [1.274457, -0.0, 3.127287], [12.454504, 0.0, 8.851814], [7.846966, 1.55, 3.408492], [6.538303, 1.55, 9.168923], [5.455006, -0.0, 4.286768], [4.137626, 0.0, 10.007737], [11.556086, 1.55, 4.270344], [10.244359, 1.55, 10.024643], [9.446648, 0.0, 5.126857], [8.147699, 0.0, 10.866453], [2.921182, 1.55, 5.167517], [14.060922, 1.55, 10.905598], [7.85293, 0.0, 1.853244], [6.548363, 0.0, 7.639515], [5.147438, 0.0, 13.330768], [1.472076, 1.55, 1.760344], [12.642446, 1.55, 7.455437], [11.395703, 1.55, 13.223848], [3.348321, 0.0, 3.845341], [2.008587, 0.0, 9.583626], [9.719289, 1.55, 4.026621], [8.420504, 1.55, 9.767705], [11.177215, -0.0, 1.248892], [9.847519, 0.0, 6.943532], [8.566752, 0.0, 12.666529], [4.776611, 1.55, 1.111757], [3.459939, 1.55, 6.886546], [14.576246, 1.55, 12.646313], [12.53178, 0.0, 4.538562], [11.227847, -0.0, 10.287871], [6.413361, 1.55, 4.595549], [5.090653, 1.55, 10.3275], [10.381806, 0.0, 17.744128], [8.958165, 0.0, 23.318008], [4.076208, 1.55, 17.741994], [15.211165, 1.55, 23.318008], [14.36548, 0.0, 18.584599], [12.962691, -0.0, 24.175127], [8.11248, 1.55, 18.584599], [6.704186, 1.55, 24.146006], [5.72152, 0.0, 19.556185], [16.830748, -0.0, 25.148662], [11.97452, 1.55, 19.556185], [10.561581, 1.55, 25.115204], [11.254188, 0.0, 14.633703], [9.899734, 0.0, 20.298876], [8.47765, -0.0, 25.869722], [5.034949, 1.55, 14.843789], [16.152734, 1.55, 20.298876], [14.762472, 1.55, 25.87261], [15.10051, 0.0, 15.633852], [13.761774, 0.0, 21.270462], [12.3282, -0.0, 26.855113], [8.961082, 1.55, 15.723944], [7.508774, 1.55, 21.270462], [6.120757, 1.55, 26.84519], [6.704829, 0.0, 16.543433], [5.258591, 0.0, 22.111966], [16.402288, -0.0, 27.744243], [12.884707, 1.55, 16.51197], [11.511591, 1.55, 22.111966], [10.061835, 1.55, 27.636713], [16.309583, 0.0, 18.886031], [14.927478, 0.0, 24.466385], [10.056583, 1.55, 18.886031], [8.630686, 1.55, 24.457778], [13.128592, 0.0, 15.33927], [11.817671, 0.0, 20.96903], [10.393036, 0.0, 26.499746], [7.051538, 1.55, 15.417671], [5.564671, 1.55, 20.96903], [16.680883, 1.55, 26.592259], [7.137567, -0.0, 18.320249], [5.725661, 0.0, 23.88808], [13.371181, 1.55, 18.296438], [11.978661, 1.55, 23.88808], [9.930033, 0.0, 15.957134], [8.491095, 0.0, 21.541894], [7.090074, -0.0, 27.158065], [3.556971, 1.55, 15.989751], [14.744095, 1.55, 21.541894], [13.331135, 1.55, 27.073687]]}}, "run_times": ["r²SCAN relaxation of a strained layer in the DFT code, 2 runs (20 atoms): 15 to 44 s each on 16 vCPUs (AMD EPYC, Intel Xeon).", "r²SCAN bands and permittivity of a strained layer in the DFT code, 2 runs (20 atoms): 64 to 85 s each on 16 vCPUs (AMD EPYC).", "r²SCAN, HSE06, dielectric-dependent hybrid and spin–orbit levels of a strained layer in the DFT code, 2 runs (20 atoms): 80 to 104 s each on 16 vCPUs (AMD EPYC).", "r²SCAN relaxation of the superlattice (100 atoms): 147 s on 16 vCPUs (Intel Xeon)."]}